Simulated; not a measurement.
{"formula": "ScCoAs", "space_group": "Pnma", "property": "electric field gradients and quadrupole couplings", "method": {"name": "r²SCAN", "program": "dft", "known_error": "In our tests on 74 crystals, none a known magnet or with a U, 83 quadrupole couplings lay typically 10% from the measured ones, but small ones can be far off, and in four salts with nearly degenerate d orbitals Fe's Mössbauer splittings were mostly 1.6 to 3 times too large."}, "notes": ["The gradients are for atoms at rest. Vzz is the tensor's principal value of largest size. A coupling is the size of eQVzz/h, for the isotope's tabulated quadrupole moment Q (Stone, IAEA, INDC(NDS)-0833, 2021).", "The gradients are those of the magnetic state, whose order, uneven filling of the orbitals or slight distortion can give a site a gradient or an asymmetry that the structure's symmetry forbids. Where it makes a site's atoms differ, the largest is given. An NQR line leaves out the hyperfine field of that order, which would split it.", "The remaining notes are on the crystal's structure and ground state.", "r²SCAN puts the magnetic metals Cr, Fe and Co too low in energy beside many of their compounds, so one that has been made can seem unstable, most of all where that element is among its competing phases.", "r²SCAN can give a metal moments that are too large, or that the real one lacks, and can choose the wrong order."], "caution": "Some of these results are doubtful; see the notes after them.", "values": {"sites": {"Sc": {"Vzz_1e21_V_per_m2": -1.52, "asymmetry": 0.42, "isotope": "45Sc", "quadrupole_coupling_size_MHz": 8.06, "highest_NQR_line_MHz": 1.7}, "Co": {"Vzz_1e21_V_per_m2": 4.44, "asymmetry": 0.66, "isotope": "59Co", "quadrupole_coupling_size_MHz": 45.1, "highest_NQR_line_MHz": 9.23}, "As": {"Vzz_1e21_V_per_m2": 4.25, "asymmetry": 0.21, "Vzz_axis": "at 57° to its shortest bond (to Co)", "isotope": "75As", "quadrupole_coupling_size_MHz": 31.9, "highest_NQR_line_MHz": 16.1}}}, "structure": {"cell": {"a": 6.449, "b": 3.944, "c": 7.106}, "sites": [["Sc", "4c", 0.0086, 0.25, 0.1933], ["Co", "4c", 0.1499, 0.25, 0.5611], ["As", "4c", 0.2764, 0.25, 0.8862]], "relaxed_in": "r²SCAN", "starting_structure": "a calculated one from the Open Quantum Materials Database"}, "ground_state": {"method": "r²SCAN", "program": "dft", "energy_above_hull_meV_per_atom": 133, "magnetic_order": "ferromagnetic"}, "notes_on_the_results": {"notes": ["By Löwdin's projections, As's p orbital along the axis of Vzz holds 1.33 electrons, and the two across it 1.37 each on average. These counts move charge from anions to cations, so they compare only between sites with like neighbours, and to about 0.03 electron. In our tests an imbalance of under 0.2 electron followed the gradient poorly.", "At Sc and Co, a coarser mesh of k-points may change the gradient by up to a quarter, or by 0.04 × 10²¹ V/m² where it is small."]}, "run_times": {"this_property": ["r²SCAN single point with electric field gradients, 2 runs (12 atoms, spin-polarised): 37 s (480 k-points) and 79 s (1,008 k-points) on 16 vCPUs (AMD EPYC).", "r²SCAN single point (12 atoms, 480 k-points, spin-polarised): 52 s on 16 vCPUs (AMD EPYC).", "Together these used 45 vCPU-minutes."]}}